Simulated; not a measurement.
{"formula": "CaWON2", "space_group": "P1", "property": "relaxed structure and formation energy", "method": {"name": "r²SCAN", "program": "our DFT code", "known_error": "On compounds other than oxides and halides in our tests, it missed measured formation enthalpies by 0.06 eV per atom and volumes by 1.6% on average. Its competing phases and elements may have used any of our builds. Put on one zero, their energies agreed within 0.13 meV per atom in nine of ten, but about one magnetic run in fifty ended in another state."}, "notes": ["A learned potential took the relaxation's first steps, and DFT finished it. No distortion of lower symmetry was looked for, except any that an order of spins or orbitals brings, so the crystal may be unstable against one.", "The values with spin–orbit coupling rest on a further run, with no atom moved. All the others leave it out. In our tests on six compounds, our DFT code and VASP differed by 0.01 eV per atom on average in the coupling's effect on the formation energy.", "The hull is built from a list of measured and predicted phases of these elements, in the same method. Most of those were relaxed by a learned potential and then loosely by DFT, which in a few left the potential's cell as it was.", "In our tests the cohesive energies of 22 transition metals missed by 0.4 eV per atom on average, and a compound carries its elements' errors in proportion.", "A label such as Ca1 counts that element's sites, in the structure's order.", "The formation energy is relative to fcc Ca, bcc W, O₂ molecules and N₂ molecules.", "Our list of phases has no other structure of this formula, so none was compared.", "The gap in r²SCAN is typically 20 to 30% too narrow, by our tests."], "structure": {"cell": {"a": 5.335, "b": 5.398, "c": 6.009, "alpha": 63.39, "beta": 89.03, "gamma": 60.72}, "sites": [["Ca", "1a", 0, 0, 0], ["Ca", "1a", 0.2832, 0.4513, 0.8301], ["W", "1a", 0.5112, 0.0178, 0.4798], ["W", "1a", 0.7802, 0.4675, 0.3488], ["O", "1a", 0.2416, 0.9434, 0.6586], ["O", "1a", 0.6836, 0.2477, 0.198], ["N", "1a", 0.0981, 0.45, 0.2073], ["N", "1a", 0.472, 0.8827, 0.1623], ["N", "1a", 0.6311, 0.1763, 0.6361], ["N", "1a", 0.829, 0.5703, 0.623]], "relaxed_in": "r²SCAN", "before_relaxation": {"source": "a calculated one from the Open Quantum Materials Database", "space_group": "P1", "cell": {"a": 5.348, "b": 5.409, "c": 5.981, "alpha": 63.29, "beta": 89.12, "gamma": 60.63}, "sites": [["Ca", "1a", 0, 0, 0], ["Ca", "1a", 0.2809, 0.4533, 0.8271], ["W", "1a", 0.5084, 0.0194, 0.4779], ["W", "1a", 0.7791, 0.4691, 0.3475], ["O", "1a", 0.2373, 0.944, 0.6587], ["O", "1a", 0.6831, 0.2496, 0.1938], ["N", "1a", 0.0962, 0.4555, 0.202], ["N", "1a", 0.4665, 0.8902, 0.1583], ["N", "1a", 0.6296, 0.1778, 0.638], ["N", "1a", 0.8303, 0.5673, 0.6262]]}}, "values": {"formation_energy_eV_per_atom": -1.525, "energy_above_hull_meV_per_atom": 44, "cohesive_energy_eV_per_atom": 6.02, "band_gap_eV": 2.76, "gap_is_direct": false, "least_direct_gap_eV": 2.94, "density_g_per_cm3": 6.83, "volume_Å3_per_atom": 13.03, "magnetic_order": "none", "formation_energy_with_spin_orbit_eV_per_atom": -1.513, "band_gap_with_spin_orbit_eV": 2.73, "least_direct_gap_with_spin_orbit_eV": 2.89, "dimensions_of_bonding": 3, "is_polar": true, "nearest_neighbours_Å": {"W–N": 1.79, "W–O": 1.87, "Ca–O": 2.27}, "neighbours": {"Ca1": "2 O at 2.28 and 2.46 Å and 4 N at 2.38 to 2.55 Å [CaO₂N₄ octahedron, angles 67 to 106°; 1 more N at 3.22 Å]", "Ca2": "2 O at 2.27 and 2.52 Å and 4 N at 2.39 to 2.46 Å [CaO₂N₄ octahedron, uneven bonds, angles 68 to 105°]", "W1": "4 N (2 at 1.82 to 1.91 and 2 at 2.16 to 2.37 Å) and 2 O at 1.87 and 2.11 Å [WN₄O₂ octahedron, uneven bonds, angles 75 to 105°]", "W2": "4 N at 1.79 to 2.20 Å and 2 O at 2.02 and 2.48 Å [WN₄O₂ octahedron, uneven bonds, angles 72 to 109°]", "O1": "2 W at 1.87 and 2.48 Å and 2 Ca at 2.27 and 2.46 Å", "O2": "2 W at 2.02 and 2.11 Å and 2 Ca at 2.28 and 2.52 Å", "N1, N2 and N3": "2 W (1 at 1.79 to 1.86 and 1 at 2.16 to 2.37 Å) and 2 Ca at 2.38 to 2.46 Å", "N4": "2 W at 1.91 and 2.02 Å (103° apart) and 2 Ca at 2.39 and 2.55 Å"}, "shortest_distances_of_other_pairs_Å": {"W–W": 3.06, "Ca–Ca": 3.22, "Ca–W": 3.37}, "lowest_mixture_of_other_formulas": [{"formula": "W2N3", "space_group": "Cm", "share_of_atoms": 0.5, "formation_energy_eV_per_atom": -0.562, "structure_is_from": "the Materials Project"}, {"formula": "CaO", "space_group": "Fm-3m", "share_of_atoms": 0.4, "formation_energy_eV_per_atom": -3.219, "structure_is_from": "the Materials Project"}, {"formula": "N2", "space_group": "Pa-3", "share_of_atoms": 0.1, "formation_energy_eV_per_atom": -0.016, "structure_is_from": "the Materials Project"}], "energy_above_that_mixture_meV_per_atom": 44}, "notes_on_the_results": {"notes": ["Through its 2 O and 4 N, each Ca shares a face with 1 W, edges with 3 Ca, and corners with 9 W. Through its 2 O and 4 N, each W shares a face with 1 Ca, edges with 3 W, and corners with 9 Ca.", "No moments survive from a start with parallel spins.", "The band gap is indirect, from the zone-boundary point k = (0.5, 0, 0) to a point near k = (−0.01, 0.41, 0.18). The least direct gap lies at a point near k = (−0.13, 0.42, 0.14). Here k is in the reciprocal axes of the conventional cell."]}, "run_times": {"relaxation_and_ground_state": ["The learned potential PET-MAD, first guess at the structure, which DFT may not use (10 atoms): 10 s on 4 vCPUs (AMD EPYC).", "Our DFT code, r²SCAN single point, 2 runs (10 atoms): 13 s (48 k-points) and 28 s (80 k-points, spin-polarised) on 4 vCPUs (Intel Xeon).", "Our DFT code, r²SCAN single point (10 atoms, 294 k-points): 16 s on 16 vCPUs (Intel Xeon).", "Our DFT code, r²SCAN relaxation (10 atoms, 80 k-points, 7 steps): 11 s on 16 vCPUs (Intel Xeon).", "Our DFT code, r²SCAN single point with band energies (10 atoms, 100 k-points, bands at 260 k-points): 12 s on 16 vCPUs (Intel Xeon).", "Our DFT code, r²SCAN single point with band energies, 2 runs (10 atoms, 100 k-points): 19 s (bands at 15 k-points) and 37 s (bands at 84 k-points) on 4 vCPUs (Intel Xeon).", "Our DFT code, r²SCAN+SOC single point with band energies (10 atoms, 48 k-points, bands at 14 k-points): 12 s on 16 vCPUs (Intel Xeon).", "Together these used 21 vCPU-minutes."]}}